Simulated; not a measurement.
{"formula": "Y2PtCu", "space_group": "Pmc2_1", "property": "relaxed structure and formation energy", "method": {"name": "r²SCAN", "program": "our DFT code", "known_error": "On alloys and other crystals with few anions or none in our tests, it missed measured formation enthalpies by 0.05 eV per atom and volumes by 1.5% on average. Its competing phases and elements may have used any of our builds. Put on one zero, their energies agreed within 0.13 meV per atom in nine of ten, but about one magnetic run in fifty ended in another state."}, "notes": ["A learned potential took the relaxation's first steps, and DFT finished it. No distortion of lower symmetry was looked for, except any that an order of spins or orbitals brings, so the crystal may be unstable against one.", "The values with spin–orbit coupling rest on a further run, with no atom moved. All the others leave it out. In our tests on six compounds, our DFT code and VASP differed by 0.01 eV per atom on average in the coupling's effect on the formation energy.", "The hull is built from a list of measured and predicted phases of these elements, in the same method. Most of those were relaxed by a learned potential and then loosely by DFT, which in a few left the potential's cell as it was.", "In our tests the cohesive energies of 22 transition metals missed by 0.4 eV per atom on average, and a compound carries its elements' errors in proportion.", "The states at the Fermi level are averaged over about 0.1 eV.", "A label such as Y1 counts that element's sites, in the structure's order.", "The formation energy is relative to hcp Y (ferromagnetic in r²SCAN, unlike the real metal; the moments lower that metal by about 40 meV per Y atom), fcc Pt and fcc Cu."], "structure": {"cell": {"a": 4.436, "b": 5.509, "c": 7.155}, "sites": [["Y", "2a", 0, 0.1175, 0], ["Y", "2b", 0.5, 0.3932, 0.3676], ["Pt", "2a", 0, 0.381, 0.6474], ["Cu", "2b", 0.5, 0.1117, 0.7192]], "relaxed_in": "r²SCAN", "before_relaxation": {"source": "a guess, made by putting other elements into another crystal's structure, and relaxing or resizing it with learned potentials", "space_group": "Pmc2_1", "cell": {"a": 4.443, "b": 5.527, "c": 7.158}, "sites": [["Y", "2a", 0, 0.1118, 0], ["Y", "2b", 0.5, 0.3959, 0.3685], ["Pt", "2a", 0, 0.3897, 0.6474], ["Cu", "2b", 0.5, 0.1104, 0.7192]]}}, "values": {"formation_energy_eV_per_atom": -0.833, "energy_above_hull_meV_per_atom": 0, "cohesive_energy_eV_per_atom": 5.29, "band_gap_eV": 0.0, "states_at_fermi_level_per_eV_per_atom": 0.59, "unenhanced_sommerfeld_coefficient_mJ_per_K2_per_mol_of_atoms": 1.4, "density_g_per_cm3": 8.29, "volume_Å3_per_atom": 21.86, "magnetic_order": "none", "formation_energy_with_spin_orbit_eV_per_atom": -0.823, "band_gap_with_spin_orbit_eV": 0.0, "states_at_fermi_level_with_spin_orbit_per_eV_per_atom": 0.6, "dimensions_of_bonding": 3, "is_polar": true, "nearest_neighbours_Å": {"Pt–Cu": 2.72, "Y–Pt": 2.91, "Y–Cu": 2.93}, "neighbours": {"Y1": "3 Pt (1 at 2.91, 1 at 2.94 and 1 at 2.96 Å), 4 Cu (2 at 2.99 and 2 at 3.00 Å) and 8 Y at 3.62 to 3.80 Å", "Y2": "3 Cu (1 at 2.93, 1 at 2.96 and 1 at 2.98 Å), 4 Pt at 2.99 Å and 8 Y at 3.62 to 3.77 Å", "Pt": "2 Cu at 2.72 Å and 7 Y at 2.91 to 2.99 Å", "Cu": "2 Pt at 2.72 Å and 7 Y at 2.93 to 3.00 Å"}, "shortest_distances_of_other_pairs_Å": {"Cu–Cu": 3.78, "Pt–Pt": 3.81}, "lowest_mixture_of_other_formulas": [{"formula": "Y4PtCu3", "space_group": "Pmm2", "share_of_atoms": 0.5, "formation_energy_eV_per_atom": -0.533, "structure_is_from": "Alexandria"}, {"formula": "Y4Pt3Cu", "space_group": "Pm", "share_of_atoms": 0.5, "formation_energy_eV_per_atom": -1.098, "structure_is_by_analogy": true}], "energy_above_that_mixture_meV_per_atom": -18}, "notes_on_the_results": {"notes": ["Another structure of this formula, one from Alexandria in space group P2_1/m, lies 5 meV per atom below the crystal, which counts as a tie, and has nearly the same volume.", "The relaxed crystal is itself among the listed phases, one built by analogy with a form of Tb₂PtCu.", "No lower state came from starting with parallel or opposed spins."]}, "run_times": {"relaxation_and_ground_state": ["The learned potential PET-MAD, first guess at the structure, which DFT may not use (8 atoms): 11 s on 4 vCPUs (Intel Xeon).", "Our DFT code, r²SCAN single point, 10 runs (8 atoms): from 11 s (180 k-points, light settings) to 66 s (180 k-points, spin-polarised, light settings) on 4 vCPUs, summing to 5.4 min.", "Our DFT code, r²SCAN single point, 2 runs (16 atoms, 96 k-points, spin-polarised, light settings): 13 to 26 s each on 16 vCPUs.", "Our DFT code, r²SCAN relaxation (8 atoms, 224 k-points, 5 steps): 11 s on 16 vCPUs (AMD EPYC).", "Our DFT code, r²SCAN single point with band energies (8 atoms, 240 k-points, bands at 240 k-points): 13 s on 16 vCPUs (AMD EPYC).", "Our DFT code, r²SCAN single point with density of states (8 atoms, 96 k-points, 768-point k-mesh for the density of states): 65 s on 4 vCPUs (Intel Xeon).", "Our DFT code, r²SCAN+SOC single point with density of states (8 atoms, 96 k-points, 768-point k-mesh for the density of states): 26 s on 16 vCPUs (AMD EPYC).", "Together these used 50 vCPU-minutes."]}}